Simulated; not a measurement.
{"step": "BH3* → BH2* + H*", "covered_by": "F*, 12 in the cell, or 11.9 a nm²", "face": "Rh(111)", "about": "Part of a network of reactions for the thermal atomic layer deposition of Rh on itself. The slab was cut from the crystal at rev-vdW-DF2's lattice (a = 3.811 Å), and is 6.6 Å thick, with its lowest 50% of atoms held. In rev-vdW-DF2's tests of this slab with Cl, CO and an adatom, a finer k-mesh than the energies' moved an energy of adsorption by up to 0.01 eV (0.6%), a wider cell (where the site was the same) by 0.04 eV (2.1%), and more held layers by 0.06 eV (3.0%), where the percentages are of those energies' mean size. The clean slab has no moment in rev-vdW-DF2, but r²SCAN+rVV10 has a magnetic state that is 3 meV an atom lower, which isn't used.", "method": "Plane-wave PAW DFT in our DFT code. rev-vdW-DF2 made the structures and vibrations, from starts that learned potentials proposed, and r²SCAN+rVV10, optB88-vdW and RPBE are single points on those structures. optB88-vdW is close kin to rev-vdW-DF2, so their agreement shows little. RPBE has no dispersion, so it binds large fragments too weakly, to the slab and to each other. A star marks what is adsorbed. Energies are electronic, with no zero-point energy unless they say so. PET-MAD ran with D3 dispersion. The slab is Rh64, with its lowest 32 atoms held, in a cell of 1.01 nm² by 22.5 Å, with a dipole correction. Its k-mesh is 2×2 shifted for structures and 3×3 shifted for energies, which are extrapolated from a Gaussian smearing of 0.2 eV. Each energy had a search for lower electronic states. rev-vdW-DF2's also tested for a magnet, and the other methods have spin only where it found one. In a bond or a structure the slab's atoms are marked (s) and the layer's (l), and z is from the slab's highest atom under the layer alone. Atoms count as bonded within 1.22 times the sum of their covalent radii plus 0.1 Å, and hollows of different stacking aren't told apart. Wavenumbers are with the slab held still, so by the reduced mass the stretch of a bond to one of its atoms is too low, by up to about half where that atom is much the lighter. The layer is held still too, so the stretch of a heavy atom's bond to one of its light atoms can be several times too low. The layer's copies are spectators, and whatever the equation names is added to them. Every structure has that same count, which stay whole on the slab but are arranged anew, and its energy is taken against the layer alone, as its own search arranged it, which needn't be the lowest way. What is added can squeeze the spectators into the rest of a small cell, which can cost more than on a wide face at this coverage. Only a metal atom that is added, bare or in a complex, may bond to spectators, and not if one of its ligands is their like. Any other bond to one counts as another species, and so as another step. Whether such a layer would form, or last at a process's temperature, isn't tested here. Each reactant and product is at its lowest found, in a cell of its own with the whole layer.", "the_layer_alone_in_rev-vdW-DF2": {"copies_by_their_bonds": {"F to 2 Rh": 6, "F to 1 Rh": 4, "F to 3 Rh": 2}}, "search": "The learned potential PET-MAD began 18 scans and 40 guesses with the bonds half made, tried tops in 64 further arrangements of the spectators, and refined the lowest. DFT tried 3 of its lowest paths, and a lower one may exist. Moves between sites, of the spectators too, are taken to be faster than the step.", "known_errors": ["Against 15 barriers of small molecules on Ru, Rh, Ir and NiAl, derived from measurements (three are those of functionals that match molecular beams, one of them RPBE), the mean absolute error was 0.41 eV (46% of the mean size) in rev-vdW-DF2, 0.50 (55%) in r²SCAN+rVV10, 0.35 (39%) in optB88-vdW and 0.16 (18%) in RPBE. On average rev-vdW-DF2 put the 7 from the gas 0.56 eV (77%) too low, the 5 splittings on the surface 0.29 eV (31%) too low and the 3 recombinations 0.28 eV (22%) too high. In rev-vdW-DF2, 29 differences between them of over 0.2 eV (0.87 on average) were 58% off, and 86% had the right sign. So rev-vdW-DF2 missed our pass mark (0.2 eV and 25%, with differences under 50% off and 85% right in sign). RPBE met it. Trends between faces are barely tested. No measured case had a halogen, a precursor or a large ligand, or was on Mo or a silicide.", "That check is of clean faces. Among spectators only two values were checked, water's binding among O on Ru and CO's barrier to burning among O on Rh (with 0.44 of a layer, against the measured 0.5), and the mean absolute error was 0.18 eV (20% of the mean size) in rev-vdW-DF2, 0.33 (37%) in r²SCAN+rVV10, 0.18 (21%) in optB88-vdW and 0.27 (30%) in RPBE. These are too few for a pass.", "A lower arrangement may exist. A fragment that is no step's reactant has seldom had such a start.", "Of 161 random states and tops on covered faces, a search twice as long from another seed found one lower by over 0.1 eV for 29 (18%), by 1.12 eV at most, and only a higher one for 25. It found one for 1 of the 2 that had none.", "In 14 random cases with no spin in the narrower cells, VASP's r²SCAN+rVV10 gave the saddles' heights over their two ends within 0.008 eV of this program's on average (1.0% of their mean size), and 0.04 eV at worst."], "outcome": "The top is a saddle that was converged on DFT's forces, with a negative curvature along its mode. DFT relaxations from its two sides gave the structures before and after it. Those could stop at 0.05 eV/Å, so either may be a shelf and no true minimum.", "top_above_the_reactants_eV": {"covered": {"rev-vdW-DF2": 0.36, "r²SCAN+rVV10": 0.4, "optB88-vdW": 0.37, "RPBE": 0.36, "range": "0.04 eV, 11% of their mean size (0.04 eV without RPBE)"}, "clean": {"rev-vdW-DF2": 0.1, "r²SCAN+rVV10": 0.12, "optB88-vdW": 0.07, "RPBE": 0.03}}, "top_above_the_free_molecule_eV": {"covered": {"rev-vdW-DF2": -0.75, "r²SCAN+rVV10": -1.02, "optB88-vdW": -0.52, "RPBE": 0.26, "range": "1.28 eV, 201% of their mean size (0.50 eV without RPBE)", "signs": "differ, but only by RPBE's"}, "clean": {"rev-vdW-DF2": -2.59, "r²SCAN+rVV10": -2.93, "optB88-vdW": -2.37, "RPBE": -2.0}}, "top_above_the_products_eV": {"covered": {"rev-vdW-DF2": 0.17, "r²SCAN+rVV10": 0.17, "optB88-vdW": 0.14, "RPBE": 0.1, "range": "0.07 eV, 48% of their mean size (0.03 eV without RPBE)"}, "clean": {"rev-vdW-DF2": 0.22, "r²SCAN+rVV10": 0.23, "optB88-vdW": 0.2, "RPBE": 0.2}}, "reaction_energy_eV": {"covered": {"rev-vdW-DF2": 0.19, "r²SCAN+rVV10": 0.23, "optB88-vdW": 0.24, "RPBE": 0.26, "range": "0.07 eV, 30% of their mean size (0.05 eV without RPBE)", "signs": "agree"}, "clean": {"rev-vdW-DF2": -0.12, "r²SCAN+rVV10": -0.12, "optB88-vdW": -0.13, "RPBE": -0.17}}, "rise_of_the_top_from_the_clean_face_eV": {"rev-vdW-DF2": 1.85, "r²SCAN+rVV10": 1.91, "optB88-vdW": 1.85, "RPBE": 2.27, "range": "0.42 eV, 21% of their mean size (0.06 eV without RPBE)", "signs": "agree"}, "rates": {"about": "By transition-state theory, at kT/h over the highest in free energy of the top and the two sides, with no tunnelling, diffusion or count of equivalent paths. Where two fragments meet, a constant is per site, and is to be multiplied by both coverages. The adsorbate's atoms vibrate harmonically on a rigid slab, with imaginary modes and those under 50 cm⁻¹ raised to that, which understates the entropy of what is loosely bound. They leave out the layer's own vibrations and the entropy of its arrangements.", "°C": [200, 300, 400], "forward": {"rev-vdW-DF2_zero_point_change_to_the_top_eV": -0.08, "rev-vdW-DF2_prefactor_over_the_top_at_300_°C_per_s": "1.3e+13", "log10_rate_constant_per_s": {"rev-vdW-DF2": [10.1, 10.7, 11.1], "r²SCAN+rVV10": [9.6, 10.3, 10.8], "optB88-vdW": [9.9, 10.5, 10.9], "RPBE": [10.0, 10.6, 11.0], "range": [0.5, 0.4, 0.3], "range_without_RPBE": [0.5, 0.4, 0.3]}}, "backward": {"rev-vdW-DF2_zero_point_change_to_the_top_eV": -0.03, "rev-vdW-DF2_prefactor_over_the_top_at_300_°C_per_s": "1.4e+13", "log10_rate_constant_per_s": {"rev-vdW-DF2": [11.6, 11.9, 12.2], "r²SCAN+rVV10": [11.6, 11.9, 12.1], "optB88-vdW": [11.9, 12.2, 12.4], "RPBE": [12.3, 12.5, 12.7], "range": [0.7, 0.6, 0.6], "range_without_RPBE": [0.3, 0.3, 0.3]}}, "from_the_gas": {"about": "Of an ideal gas that is trapped at every collision, and then either leaves or takes this step, on 15 sites a nm². It assumes a free way to where the path begins, which may be a ready hole in the layer, so the real chance may be orders of magnitude lower.", "collisions_per_site_and_s_at_10_Pa": [22000.0, 20000.0, 18000.0], "log10_chance_per_collision_if_the_way_in_is_free": {"rev-vdW-DF2": [0.0, 0.0, 0.0], "r²SCAN+rVV10": [0.0, 0.0, 0.0], "optB88-vdW": [0.0, 0.0, -0.1], "RPBE": [-5.8, -5.3, -5.0], "range": [5.8, 5.3, 5.0], "range_without_RPBE": [0.0, 0.0, 0.1]}}}, "in_rev-vdW-DF2": {"apart": {"BH3*": "B to 3 Rh; H to 1 Rh (×2)", "BH2*": "B to 3 Rh; H to 1 Rh", "H*": "H to 3 Rh"}, "along_the_path": {"before": {"eV_against_the_top_on_the_structures_mesh": -0.37, "parting_B1–H4_Å": 1.38, "bonded": "B to 3 Rh; H to 1 Rh (×2)"}, "top": {"eV_against_the_top_on_the_structures_mesh": 0.0, "parting_B1–H4_Å": 2.15, "bonded": "B to 3 Rh; H to 1 Rh (×2)"}, "after": {"eV_against_the_top_on_the_structures_mesh": -0.03, "parting_B1–H4_Å": 2.5, "bonded": "B to 3 Rh; H to 1 Rh; H to 3 Rh"}}, "at_the_top": {"bonds_to_the_slab_Å": {"B1–Rh(s)": [2.09, 2.14, 2.2], "H2–Rh(s)": [1.68], "H4–Rh(s)": [1.61]}, "own_bonds_Å": {"B1–H2": 1.38, "B1–H3": 1.2}, "bader_charge_e": 0.37, "bader_charges_e": {"B1": 1.0, "H2": -0.2, "H3": -0.46, "H4": 0.02}, "work_function_eV": {"the_layer_alone": 8.14, "with_it": 7.82}, "wavenumbers_cm-1": "367i 252 321 475 495 531 601 700 1278 1732 1815 2578", "to_the_nearest_spectators_Å": ["H4–F(l) 2.40", "H2–F(l) 2.41", "H4–F(l) 2.56"], "structure_Å": "B1 0.00 0.00 1.49; H2 1.24 0.60 1.62; H3 -0.37 -0.02 2.63; H4 -1.15 -1.79 1.18; Rh(s) -1.41 0.86 0.04; Rh(s) -0.14 -1.43 -0.02; Rh(s) 1.25 0.80 -0.04; F(l) 0.02 -3.83 1.68; F(l) 1.22 3.01 1.62; F(l) -2.86 -3.63 1.65"}}, "doubts": ["The barrier to getting through the layer from the gas has no estimate here, and may be what limits this step."], "run_times": ["a search for a fragment's layers with the learned potential PET-MAD (88 atoms): 1,709 s on 16 vCPUs (AMD EPYC).", "anneals by molecular dynamics, and relaxations with a learned potential, and not DFT (76 atoms): 104 s on one shared H100.", "relaxations with a learned potential, and not DFT (76 atoms): 2 s on one shared H100.", "rev-vdW-DF2 relaxation of a slab in our DFT code, 4 runs (76 atoms): 58 to 104 s each on 16 vCPUs (AMD EPYC).", "rev-vdW-DF2 single point on a slab in our DFT code, with a search for lower electronic states, 3 runs (76 to 80 atoms): 21 to 303 s each on 16 vCPUs (AMD EPYC).", "a search for a fragment's poses with the learned potential PET-MAD (68 atoms): 117 s on 16 vCPUs (AMD EPYC).", "a search for a step's saddles with the learned potential PET-MAD, 2 runs (68 to 80 atoms): 536 to 1,395 s each on 16 vCPUs (AMD EPYC).", "a search for a fragment's poses among spectators with the learned potential PET-MAD (80 atoms): 554 s on 16 vCPUs (AMD EPYC).", "rev-vdW-DF2 search for a saddle and its ends in our DFT code, with the learned potential PET-MAD choosing the steps (80 atoms): 728 s on 16 vCPUs (AMD EPYC).", "r²SCAN+rVV10 single point on a slab in our DFT code, with a search for lower electronic states, 2 runs (76 to 80 atoms): 120 to 144 s each on 16 vCPUs (AMD EPYC).", "optB88-vdW single point on a slab in our DFT code, with a search for lower electronic states, 2 runs (76 to 80 atoms): 36 to 106 s each on 16 vCPUs (AMD EPYC, Intel Xeon).", "RPBE single point on a slab in our DFT code, with a search for lower electronic states, 2 runs (76 to 80 atoms): 35 to 57 s each on 16 vCPUs (AMD EPYC, Intel Xeon).", "rev-vdW-DF2 force constants of an adsorbate by finite differences in our DFT code (80 atoms): 489 s on 16 vCPUs (Intel Xeon)."]}